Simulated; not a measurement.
{"formula": "AlPO4", "space_group": "P6_222", "property": "large polarons", "method": {"name": "r²SCAN, by Fröhlich's model and Feynman's solution of it, from the band masses, the Born charges and the vibrations at Γ", "program": "dft", "known_error": "In our tests on six simple semiconductors and halides, the electrons' coupling lay within 20% of the value that follows from measurements in five (listed by Devreese, arXiv:cond-mat/0004497) and was half of it in CuCl (whose measured phonon we took from memory), and holes, edges of d or f bands and compounds of Pb, Bi or Po weren't tested."}, "notes": ["Masses are in electron masses, at the polar phonons' energy from each band edge, and α is the Fröhlich coupling. The model leaves out short-range forces, which can trap a carrier whatever its α.", "Here k is in the reciprocal vectors of the cell that is given.", "The remaining notes are on the crystal's structure and ground state.", "A real form can lie above another if it is made at high pressure or temperature. DFT can also misrank two forms, as r²SCAN puts rutile above anatase, and hcp Co above bcc.", "The gap in r²SCAN is typically 20 to 30% too narrow, by our tests."], "caution": "Some of these results are doubtful; see the notes after them.", "values": {"electron_frohlich_coupling": null, "electron_polaron_binding_meV": null, "electron_polaron_mass_m_e": null, "hole_frohlich_coupling": null, "hole_polaron_binding_meV": null, "hole_polaron_mass_m_e": null, "mean_longitudinal_polar_phonon_meV": null}, "structure": {"cell": {"a": 5.122, "c": 11.27}, "sites": [["Al", "3c", 0.5, 0, 0], ["P", "3d", 0.5, 0, 0.5], ["O", "12k", 0.1939, 0.4203, 0.2441]], "relaxed_in": "r²SCAN", "starting_structure": "a measured one from the Crystallography Open Database"}, "ground_state": {"method": "r²SCAN", "program": "dft", "energy_above_hull_meV_per_atom": 14, "magnetic_order": "none"}, "notes_on_the_results": {"notes": ["A vibration at Γ is imaginary, at 75i cm⁻¹, so the crystal would distort. That vibration's kinetic energy is 90% O.", "ε∞ is 2.20. What follows is for the undistorted crystal, and leaves out any vibration that stays imaginary with the long wave's own field. By the others, 1/ε∞ − 1/ε₀, as a mean over directions, is 0.223. The longitudinal polar modes that screen most lie between 51 and 158 meV. One mean stands for them only roughly. Of all this, only ε∞ counts as a value.", "Electrons, at Γ: the conductivity mass is 0.55, and α uses ⟨√m⟩² = 0.55. Summed over the polar modes, α is 2.16, and with a mean phonon of 87 meV the length √(ħ/2mω) is 9.0 Å. The polaron is bound by 194 meV, and its mass is 0.83. None of these numbers for the electrons counts as a value, since the crystal would distort.", "Holes, at M: the conductivity mass is 3.3, and α uses ⟨√m⟩² = 4.9. Summed over the polar modes, α is 6.51, and with a mean phonon of 87 meV the length √(ħ/2mω) is 3.0 Å. The polaron is bound by 643 meV, and its mass is 77. With the band's anisotropy, the coupling is taken to add to the polaron's mass as α = 7.60 would in a round band. By direction and band, the masses run from about 2.1 to 9.1 or more, so one mass stands for them only roughly. The polaron's binding and mass are unsure, since so strongly coupled a carrier may well trap itself and hop, which a large polaron's model doesn't describe. None of these numbers for the holes counts as a value, since the crystal would distort, and since in r²SCAN another valley at a point near k = (0, 0, 0.19), or a flat stretch of the band, lies within 0.05 eV of their edge, and the model leaves that out.", "The remaining notes are on the crystal's structure and ground state.", "Its volume ends 5% larger than in the measured structure from which it began, which is beyond the usual error.", "The crystal lies 14 meV per atom above another structure of this formula, a measured one (COD 9010367) in space group P3_121."]}, "run_times": {"this_property": ["r²SCAN DFPT Γ-point phonons, permittivity and Born charges with their ground state (18 atoms, 50 k-points, 50-point k-mesh for the density and further k-points of its own for the field's response): 21 s on 16 vCPUs (AMD EPYC).", "r²SCAN single point with band energies, 4 runs (18 atoms, 50 k-points): from 7 s (bands at 4 k-points) to 17 s (bands at 42 k-points) on 4 vCPUs (AMD EPYC), summing to 42 s.", "r²SCAN single point with band energies (18 atoms, 50 k-points, bands at 49 k-points): 9 s on 16 vCPUs (AMD EPYC).", "Together these used 11 vCPU-minutes."]}}